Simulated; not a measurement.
{"material": "amorphous Zn₄₉Ge₂₂Hf₁₇Sn₁₂ oxide", "family": "amorphous oxide semiconductors", "design": {"base": "Zn", "second": "Sn", "second_percent": 12, "third": "Ge", "third_percent": 22, "fourth": "Hf", "fourth_percent": 17}, "nominal_atomic_percent": {"Ge": 8.76, "Hf": 6.77, "O": 60.16, "Sn": 4.78, "Zn": 19.52}, "method": "The learned potential PET-MAD-S 1.6 cooled 6 melts of about 102 atoms (starting temperature 3100 to 3700 K) at 68 to 81 K/ps, with its pressure corrected to DFT's, to 45% of their starting temperature, and then to 300 K in a few ps. r²SCAN+rVV10 then relaxed each glass's atoms and volume at 0 K. Springs kept the hot anions from pairing. So fast a quench leaves more disorder than a real glass has, and the composition may really crystallise or unmix. VASP then calculated the cells in r²SCAN+rVV10 at one k-point, without spin. A cell counts as relaxed if no force is over 0.15 eV/Å. A learned potential proposes how the ions follow a strain or a field, and directions in which it slides are pinned. That can leave one cell's modulus a fifth too high. The moduli are Voigt's averages, an upper bound. Neighbours are counted within 1.32 times the cation's usual distance to its three nearest anions, and their means are over the cations. The mean bond length averages each kind of bond's median. The formation energy is from the elements' crystals and molecules, whose runs had their own cutoff and k-meshes, with no correction. The electrons' responses are plain r²SCAN's. The spectrum is of independent electrons on a finer mesh, with the empty bands raised by HSE06's shift. Tauc's line is fitted where α is 30,000 to 200,000 per cm, and no gap is given where it ends well below the cells' lowest transitions. The index is at 633 nm, from ε∞ in a finite field, with that spectrum's dispersion.", "check_against_measurements": {"summary": "Against measurements on dense films and bulk glasses of oxides and oxynitrides, this method's mean error, and its root-mean-square error in a change, were: density 1% low and 5% (45 cases); Young's modulus 18% low and 21% (29 cases); index 1% high and 3% (34 cases); dielectric constant κ 3% low and 37% (76 cases); Tauc gap 13% low and 23% (31 cases, and 1 with no value). Over amorphous materials of all sorts, they were 1% high and 2% for 50 bond lengths, and 1% high and 13% for 53 coordination numbers. No formation energy or thermal conductivity was compared.", "properties": {"density": {"bar": "met", "least_change_taken_as_resolved": "12%"}, "Young's modulus": {"bar": "missed, with an error in a change of 21% (23% among films), against a bar of 11% and 64% for predicting no change", "least_change_taken_as_resolved": "26%"}, "refractive index": {"bar": "missed, with an error in a change of 4.1% among films, against a bar of 3.5% and 19% for predicting no change", "least_change_taken_as_resolved": "7%"}, "dielectric constant κ": {"bar": "missed, with an error in a change of 37% (45% among films), against a bar of 15% and 90% for predicting no change", "least_change_taken_as_resolved": "57%"}, "mean bond length": {"bar": "missed, with an error in a change of 2.7% among films, against a bar of 2% and 22% for predicting no change", "least_change_taken_as_resolved": "4%"}, "mean coordination number": {"bar": "missed, with an error in a change of 13% (15% among films), against a bar of 10% and 69% for predicting no change", "least_change_taken_as_resolved": "17%"}}}, "density_g_per_cm3": {"mean": 6.336, "standard_error": 0.091, "cells": 6}, "youngs_modulus_gpa": {"mean": 106.719, "standard_error": 5.461, "cells": 6}, "refractive_index": {"mean": 1.99, "standard_error": 0.011, "cells": 4}, "static_dielectric_constant": {"mean": 14.523, "standard_error": 0.674, "cells": 4}, "mean_coordination": {"mean": 4.959, "standard_error": 0.073, "cells": 6}, "mean_bond_length_angstrom": {"mean": 1.992, "standard_error": 0.005, "cells": 6}, "formation_energy_ev_per_atom": {"mean": -2.093, "standard_error": 0.007, "cells": 6}, "reuss_lower_bound_on_youngs_modulus_gpa": 98.783, "neighbours": {"Ge": {"O": {"number": 4.389, "median_distance_angstrom": 1.782}}, "Hf": {"O": {"number": 6.286, "median_distance_angstrom": 2.1}}, "O": {"Ge": {"number": 0.641, "median_distance_angstrom": 1.782}, "Hf": {"number": 0.714, "median_distance_angstrom": 2.1}, "Sn": {"number": 0.449, "median_distance_angstrom": 2.061}, "Zn": {"number": 1.481, "median_distance_angstrom": 2.011}}, "Sn": {"O": {"number": 5.724, "median_distance_angstrom": 2.061}}, "Zn": {"O": {"number": 4.567, "median_distance_angstrom": 2.011}}}, "notes_on_the_results": {"remarks": ["HSE06's highest filled and lowest empty levels at Γ, which may be a defect's, lie 2.90, 3.07, 3.17, 3.34 eV apart in the cells. It puts the six levels on each side of the gap 1.25 eV further apart, on average, than r²SCAN does.", "No Tauc gap is given, since the fitted line ends below the cells' lowest transitions.", "The cells' own indices are 1.973, 2.014, 1.969, 2.003, and those cells' mean density is 6.419 g/cm³."]}, "run_times": ["melt and quench on the learned potential PET-MAD-S 1.6 (with VASP's single points, to correct its pressure), 6 runs (100 to 103 atoms): 2,064 to 4,238 s each on 16 vCPUs (AMD EPYC).", "r²SCAN+rVV10 relaxation in VASP, 6 runs (100 to 103 atoms): 745 to 7,053 s each on 16 vCPUs (AMD EPYC, Intel Xeon).", "r²SCAN response to a field in VASP, 4 runs (103 atoms): 2,554 to 3,652 s each on 16 vCPUs (AMD EPYC).", "r²SCAN+rVV10 force constants in VASP, 4 runs (103 atoms): 1,612 to 2,168 s each on 16 vCPUs (AMD EPYC).", "r²SCAN+rVV10 elastic constants in VASP, 6 runs (100 to 103 atoms): 3,389 to 15,531 s each on 16 vCPUs (AMD EPYC, Intel Xeon).", "HSE06 levels in VASP, 4 runs (103 atoms): 240 to 410 s each on 16 vCPUs (AMD EPYC, Intel Xeon).", "r²SCAN optical spectrum in VASP, 4 runs (103 atoms): 1,191 to 2,224 s each on 16 vCPUs (AMD EPYC, Intel Xeon)."]}